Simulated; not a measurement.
{"formula": "Sr2Ag6Sn", "space_group": "P-3m1", "property": "orbital make-up of the electronic states", "method": {"name": "r²SCAN, with Löwdin's projections of the states", "program": "our DFT code", "known_error": "In our tests on 61 crystals, our DFT code and VASP agreed within 0.05 eV on a centre and 1 point on a share nine times in ten, but another choice of orbitals often changes a share by 10 to 60% of itself, and typically moves a centre by 0.1 eV, or by 0.3 for an early metal's d and 0.7 for a metal's p."}, "notes": ["Our DFT code projects the states on free atoms' orbitals, made orthogonal by Löwdin's method, and our own script averages over energy, so counts and shares are approximate.", "A shell's centre is the mean energy of the middle 80% of its filled states, over all its element's atoms, and its marks are the means around their 10% and 90% points. Its count includes its share of the bonds, so a formally empty shell has one too.", "Energies are from the Fermi level, and states are counted down to −12 eV, or −17 for Sn 5s and Sn 5p. A shell may have gaps between its marks, so its centre is a mean and needn't be a level. Weight in a distant band can pull a mark far out, and the centre too.", "Densities of states are of both spins, and are converged to about 5%, except beside narrow peaks and in dips. Those at the Fermi level are averaged over about 0.1 eV, so beside a steep edge they take in its tail.", "The empty d shell of Sr is projected on for the shares, and not for the counts.", "The d shell of Sr is wide enough to take in part of the neighbours' states, so its weight at the Fermi level can be too high.", "These states are calculated without spin–orbit coupling, which would split Sn 5p."], "caution": "Some of these results are doubtful; see the notes after them.", "values": {"filled_shells": {"Ag 4d": {"electrons_per_atom": 9.9, "centre_eV": -5.01, "lower_mark_eV": -5.9, "upper_mark_eV": -4.0}, "Sn 5s": {"electrons_per_atom": 1.7, "centre_eV": -7.49, "lower_mark_eV": -8.6, "upper_mark_eV": -2.4}, "Sn 5p": {"electrons_per_atom": 3.7, "centre_eV": -2.47, "lower_mark_eV": -5.4, "upper_mark_eV": -0.7}}, "states_at_the_fermi_level_per_eV_per_atom": 0.4, "mean_states_per_eV_per_atom_in_ranges_from_the_fermi_level": {"−1.5 to 0 eV": 0.32, "−0.3 to 0 eV": 0.34, "0 to 0.3 eV": 0.53, "0 to 1.5 eV": 0.42}, "shares_at_the_fermi_level_percent": {"Sr 4d": 34, "Sn 5p": 10, "Ag 4d": 6, "Sn 5s": 1, "the rest": 48}, "states_at_the_fermi_level_per_eV_per_atom_of_its_element": {"Sr 4d": 0.62, "Ag 4d": 0.038, "Sn 5s": 0.047, "Sn 5p": 0.34}}, "structure": {"cell": {"a": 6.083, "c": 6.487}, "sites": [["Sr", "2d", "1/3", "2/3", 0.1504], ["Ag", "6i", 0.1784, 0.8216, 0.6602], ["Sn", "1a", 0, 0, 0]], "relaxed_in": "r²SCAN", "starting_structure": "a calculated one from the Alexandria database"}, "ground_state": {"method": "r²SCAN", "program": "our DFT code", "energy_above_hull_meV_per_atom": 66, "magnetic_order": "none"}, "notes_on_the_results": {"notes": ["Within 1.5 eV of the Fermi level the density of states, per eV and atom and averaged over about 0.1 eV, is highest (0.66) at the lower end of that range. Within 1.5 eV of the Fermi level it is lowest (0.094) at −0.90 eV.", "The rest of the states lies in shells that aren't named, such as most elements' outer s, or in no orbital, as between the atoms. At the Fermi level it is so large that the named shells are a poor description. Most metals' empty p shells aren't projected on, so their neighbours' counts and shares take in part of that weight."]}, "run_times": {"this_property": ["Our DFT code, r²SCAN single point with density of states, 2 runs (9 atoms, 294 k-points, 1,690-point k-mesh for the density of states): 17 to 21 s each on 16 vCPUs (AMD EPYC).", "Of these, the runs added for the analysis of the shells (methods run: r²SCAN) used 4.5 vCPU-minutes.", "Of these, the runs added for the analysis of the Fermi level (methods run: r²SCAN) used 5.6 vCPU-minutes.", "A calculation may also rest on runs that weren't added for it."]}}